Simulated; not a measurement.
{"formula": "Cd(NH3)2B6O10N2H6", "space_group": "Fdd2", "property": "effective masses", "method": {"name": "r²SCAN+rVV10 without spin–orbit coupling or phonons, as the bare bands' conductivity masses, averaged over each edge's carriers at 300 K", "program": "The DFT code and BoltzTraP2 26.3.1", "known_error": "We have no test on bands as narrow as its holes', whose masses depend strongly on the functional, and whose real carriers often hop as small polarons, while in our tests the electrons' masses of 12 semiconductors were 8% off HSE06's."}, "notes": ["The layers lie in the ac plane.", "A carrier's mass is the harmonic mean over directions.", "The distance to the next band is the least at one k-point, among the states within 0.1 eV of the edge.", "The remaining notes are on the crystal's structure and ground state.", "The gap in r²SCAN+rVV10 is typically 20 to 30% too narrow, by our tests."], "structure": {"cell": {"a": 9.636, "b": 23.421, "c": 8.816}, "sites": [["Cd", "8a", 0, 0, 0.0055], ["B", "16b", 0.0237, 0.0694, 0.7021], ["B", "16b", 0.0474, 0.24, 0.9942], ["B", "16b", 0.0923, 0.2758, 0.7367], ["O", "16b", 0, 0.2514, 0.8362], ["O", "16b", 0.0486, 0.0577, 0.5403], ["O", "16b", 0.0775, 0.2703, 0.5839], ["O", "16b", 0.1186, 0.4379, 0.2497], ["O", "16b", 0.1225, 0.0395, 0.8003], ["N", "16b", 0.0073, 0.416, 0.6354], ["N", "16b", 0.0501, 0.1362, 0.7209], ["H", "16b", 0.0169, 0.3385, 0.1586], ["H", "16b", 0.0371, 0.1204, 0.0923], ["H", "16b", 0.042, 0.1501, 0.8312], ["H", "16b", 0.0464, 0.0713, 0.23], ["H", "16b", 0.1018, 0.3992, 0.943], ["H", "16b", 0.1063, 0.4067, 0.6656]], "relaxed_in": "r²SCAN+rVV10", "starting_structure": "a calculated one from the Materials Project"}, "values": {"electron_mass_mₑ": 0.57, "electron_masses_by_direction_mₑ": {"along c": 0.54, "along b": 0.58, "along a": 0.61}, "electron_mass_within_layers_mₑ": 0.57, "electron_density_of_states_mass_mₑ": 0.56, "effective_density_of_conduction_states_at_300_K_per_cm3": 1.1e+19, "conduction_bottom_at": "Γ", "distance_to_the_next_conduction_band_eV": 0.92, "hole_mass_mₑ": 4.1, "hole_masses_by_direction_mₑ": {"along a": 3.6, "along b": 4.2, "along c": 4.8}, "hole_mass_within_layers_mₑ": 4.1, "hole_density_of_states_mass_mₑ": 3.8, "effective_density_of_valence_states_at_300_K_per_cm3": 1.8e+20, "valence_top_at": "Γ", "distance_to_the_next_valence_band_eV": 0.0}, "ground_state": {"method": "r²SCAN+rVV10", "program": "dft", "energy_above_hull_meV_per_atom": 0, "magnetic_order": "none"}, "run_times": {"this_property": ["r²SCAN+rVV10 single point with band energies, 5 runs (66 atoms, 25 k-points): from 25 s (bands at 27 k-points) to 2.1 min (bands at 320 k-points) on 16 vCPUs (AMD EPYC), summing to 6.9 min.", "BoltzTraP2, band interpolation and Boltzmann transport (66 atoms, 8 bands, 260 irreducible k-points): 5 s on 4 vCPUs (AMD EPYC).", "Together these used 1.8 vCPU-hours."]}}